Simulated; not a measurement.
{"formula": "AgCuHgSnTe4", "space_group": "I-4", "property": "dielectric response", "method": {"name": "r²SCAN perturbation theory for the field, and r²SCAN+rVV10 finite displacements for the vibrations, at 0 K", "program": "dft", "known_error": "In our tests against measurements, in r²SCAN, electronic permittivities were typically 5% off (81 crystals)."}, "notes": ["HSE06, or a U, can also open a gap in a crystal that is really a metal, and an insulator's response then doesn't apply to it.", "The remaining notes are on the crystal's structure and ground state.", "r²SCAN+rVV10 puts Cu's and Ag's filled d levels too high, so such a compound's gap is typically 0.6 to 1.1 eV too narrow, and can close."], "structure": {"cell": {"a": 6.367, "c": 12.411}, "sites": [["Ag", "2a", 0, 0, 0], ["Cu", "2b", 0, 0, 0.5], ["Hg", "2c", 0, 0.5, 0.25], ["Sn", "2d", 0, 0.5, 0.75], ["Te", "8g", 0.2331, 0.2397, 0.6133]], "relaxed_in": "r²SCAN+rVV10", "starting_structure": "a calculated one from the Open Quantum Materials Database"}, "values": {"static_permittivity": null, "electronic_permittivity": null, "ionic_permittivity": null, "refractive_index": null, "principal_refractive_indices": null, "birefringence": null, "reflectance_below_the_gap": null, "electronic_polarisability_Å3_per_formula_unit": null, "static_permittivity_tensor": null, "electronic_permittivity_tensor": null, "born_charges_e": null, "infrared_active_frequencies_cm-1": null, "permittivity_that_each_adds": null, "other_optical_frequencies_cm-1": null, "highest_polar_longitudinal_frequency_cm-1": null}, "ground_state": {"method": "r²SCAN+rVV10", "program": "dft", "energy_above_hull_meV_per_atom": 10, "magnetic_order": "none"}, "notes_on_the_results": {"notes": ["No permittivity is given. In r²SCAN+rVV10 the crystal has no gap, so it screens a steady field completely.", "The crystal has no gap in r²SCAN+rVV10, and a separate run found one of 0.29 eV in HSE06. Band gap in HSE06, with spin–orbit coupling: none, or under 0.05 eV, against 0.29 eV without it."]}}